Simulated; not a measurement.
{"material": "amorphous SiO₂/largely crystalline HfO₂ with an oxide layer of 75% Al and 25% Ce", "family": "dipole layers between amorphous silica and largely crystalline hafnia", "design": {"dopant": "Al", "codopant": "Ce", "share": 25}, "added_cations_1e14_per_cm2": {"Al": 5.44, "Ce": 1.81}, "method": "Learned potentials made this structure. NEP89 quenched the two films, and PET-MAD relaxed them, and then, with every mass set to 25 u, melted the middle of the stack at 5000 K, held it at 3200 K for 4.5 ps, cooled it to 1400 K in 9 ps and then to 100 K, and relaxed it. r²SCAN at 500 eV (PAW, Γ point, dipole correction) then relaxed it for up to 12 steps, towards 0.12 eV/Å. Atoms tagged 0 stayed where the potentials put them, and those tagged 2 moved as one body. The undoped stacks' and crystalline oxides' values were calculated beforehand in the DFT code, with the same PAW files. A threshold shift is the vacuum step of a blank, which is the same stack with a layer of HfO₂, less this stack's.", "check_against_measurements": "This method missed its check: for six elements, differences between mean shifts were 0.32 V off, where 0.25 was allowed and predicting no change gives 0.44. That supports a large change's direction, and not its size. The other quantities are unchecked. Measured with Al alone, in other stacks: +40 mV for each 10¹⁴/cm² (Suarez-Segovia et al., IEEE Electron Device Letters), and +0.12 V for 0.56 nm of its oxide (Zheng et al., IEEE Transactions on Electron Devices, 2022). No measured shift was compared for Ce.", "limits": "There is no silicon channel, gate metal or fixed charge, and the layer was put at the interface by hand. The potentials have no explicit long-range electrostatics. PET-MAD's energies favour large dipoles more than r²SCAN's do, so it probably exaggerates differences between layers. The slab's free faces can set its gap. The melt's height is fixed by an assumed volume for each oxide, which the added thickness mostly repeats.", "note": "This is one small glass. Its step scatters from glass to glass by 0.6 to 1.2 V, depending on the layer, so only the mean of many is a prediction. A state's shares are as the DFT code divides it among the atoms, and another division would give other shares.", "zero_of_the_shifts": "The blank only adds HfO₂ to HfO₂, which should shift nothing, yet its vacuum step lies 0.26 ± 0.05 V from that of the stack with no layer, for an unknown cause. So the zero of these shifts is unsure by about that much, and those from the blank were mostly more negative than the measured ones. This layer's mean shift is negative from the blank and positive from the stack with no layer, so the calculation doesn't show which way it moves a threshold.", "threshold_shift_of_all_cells_V": {"mean": -0.021, "standard_error": 0.073, "cells": 122, "mean_from_the_stack_with_no_layer": 0.248}, "r2SCAN": {"vacuum_step_hafnia_less_silica_eV": 0.305, "slab_gap_eV": 0.285, "highest_filled_state_shares": {"Si": 0.0, "O": 0.94, "Hf": 0.06, "Al": 0.0, "Ce": 0.0}, "lowest_empty_state_shares": {"Si": 0.0, "O": 0.04, "Hf": 0.0, "Al": 0.0, "Ce": 0.96}, "threshold_shift_V": -2.388, "largest_force_left_eV_per_angstrom": 0.119, "dopants": {"Al": {"effective_coordination_number": 4.22, "oxygen_bond_angstrom": 1.807, "share_of_its_oxygens_on_Si": 0.6, "share_of_its_oxygens_on_Hf": 0.3}, "Ce": {"effective_coordination_number": 4.07, "oxygen_bond_angstrom": 2.217, "share_of_its_oxygens_on_Si": 0.64, "share_of_its_oxygens_on_Hf": 0.27}}, "Si_O_Si_bridges": 37, "oxygens_on_one_Si": 21, "O_O_bonds": 0}, "structure_from_the_learned_potentials": {"cell_angstrom": [10.5, 10.5, 29.0], "elements": "Si Si Si O O Si O Si O O O O O Si O Si O Si O O O Si O O Si O O O O O Si Si Si O Si Si O Si O O O O Si O Si O O O O O Si Si O O O Si Si O O O Si O O Si O O O O O O O O Hf O O O Hf O O O O O O O O O O O Hf Hf O O O O Hf O Hf Hf Hf Hf Hf O O O O Hf O Hf O Hf Hf O O O O Hf O O Hf O Hf Hf Hf O O Hf Hf O Hf Hf O O O O Hf O O O O O O O O O Al O O Al O O Al O Al Ce Al O O O O O O O Al Ce O", "tags": "100000100111101010100010000011111100110000011010001111111110111101101000122212212212222111111221112121211212122211211122211221112212212111221221111111111111111111111", "positions_angstrom": [[5.438, 8.192, 14.757], [4.351, 6.326, 8.952], [2.448, 8.462, 8.103], [2.838, 4.144, 6.263], [7.627, 9.33, 5.405], [5.653, 1.527, 7.852], [4.959, 0.949, 9.177], [7.677, 0.293, 6.099], [6.146, 0.677, 6.533], [2.284, 6.522, 12.319], [6.643, 7.927, 12.057], [3.957, 5.963, 10.514], [3.233, 6.43, 14.826], [7.079, 5.138, 6.205], [7.746, 9.909, 10.853], [1.261, 4.443, 6.513], [1.908, 4.372, 10.578], [0.442, 7.311, 6.454], [5.086, 9.328, 10.581], [1.574, 8.473, 6.719], [0.241, 3.421, 5.711], [9.214, 2.897, 6.028], [9.167, 7.378, 12.462], [8.537, 1.519, 5.369], [8.112, 7.9, 6.035], [5.745, 7.101, 8.793], [7.882, 7.853, 7.656], [10.353, 6.924, 7.904], [10.402, 10.349, 11.67], [4.613, 4.178, 16.14], [0.031, 7.635, 9.358], [9.28, 10.206, 10.54], [7.801, 6.822, 11.783], [0.057, 6.172, 10.188], [7.291, 6.694, 8.645], [4.309, 4.074, 6.941], [1.67, 9.007, 13.139], [6.356, 9.482, 11.597], [3.362, 9.729, 8.451], [4.557, 2.524, 7.254], [8.149, 4.062, 5.644], [8.451, 0.153, 7.517], [8.473, 1.536, 8.386], [9.62, 8.875, 9.64], [4.025, 10.312, 9.852], [7.405, 5.312, 7.797], [1.534, 8.205, 9.426], [3.285, 7.091, 8.017], [7.002, 2.208, 8.455], [9.685, 7.836, 5.601], [2.719, 2.671, 13.501], [1.402, 3.492, 16.383], [7.956, 6.638, 10.114], [5.946, 6.675, 14.831], [2.551, 10.091, 17.635], [1.296, 9.778, 16.594], [7.373, 4.269, 13.577], [9.256, 1.136, 9.734], [5.807, 4.099, 14.028], [4.376, 4.826, 8.376], [2.912, 5.272, 11.603], [7.439, 5.331, 12.323], [7.952, 2.757, 13.187], [0.922, 5.014, 9.573], [0.984, 4.418, 8.132], [2.838, 0.176, 10.845], [8.288, 4.812, 14.801], [9.368, 2.627, 7.626], [1.63, 1.637, 12.83], [7.318, 6.586, 5.471], [1.026, 5.926, 5.875], [5.529, 4.662, 6.016], [1.231, 9.983, 19.543], [3.828, 6.445, 21.809], [6.315, 1.198, 23.568], [3.828, 9.944, 21.81], [6.494, 2.946, 19.583], [6.358, 6.445, 21.611], [1.11, 6.441, 21.632], [5.155, 4.852, 19.973], [6.314, 4.696, 23.565], [3.516, 1.191, 23.629], [5.133, 1.155, 20.049], [8.755, 8.192, 23.631], [1.07, 4.691, 23.588], [6.315, 8.201, 23.561], [9.084, 2.938, 21.817], [5.262, 6.482, 18.002], [6.707, 10.02, 19.54], [4.088, 8.228, 18.273], [5.141, 10.084, 18.222], [0.049, 4.655, 19.98], [2.456, 4.636, 19.382], [6.357, 9.952, 21.607], [2.367, 6.442, 23.212], [4.401, 8.481, 13.553], [1.284, 6.429, 19.415], [9.351, 5.704, 16.228], [10.202, 1.19, 22.111], [6.155, 10.348, 16.349], [7.608, 9.943, 23.196], [5.209, 8.201, 19.951], [1.112, 9.943, 21.631], [4.588, 1.271, 16.438], [0.157, 6.587, 17.748], [2.366, 2.94, 23.211], [9.113, 7.867, 15.876], [10.199, 4.689, 22.114], [7.754, 8.185, 19.664], [7.608, 6.442, 23.198], [2.367, 9.942, 23.212], [9.084, 9.94, 21.815], [7.558, 1.307, 19.279], [2.427, 1.209, 19.752], [6.359, 2.941, 21.609], [1.084, 2.919, 19.579], [1.854, 2.482, 17.587], [7.63, 9.683, 17.594], [7.607, 2.939, 23.198], [3.515, 8.192, 23.628], [4.946, 4.694, 22.092], [3.997, 4.873, 18.078], [6.731, 6.299, 19.431], [1.112, 2.936, 21.629], [3.83, 2.943, 21.813], [9.072, 8.192, 18.102], [3.878, 1.246, 18.351], [8.069, 6.452, 17.727], [4.945, 8.196, 22.09], [4.947, 1.194, 22.091], [10.407, 8.193, 19.911], [1.071, 8.193, 23.589], [8.754, 4.689, 23.629], [0.402, 6.247, 15.033], [10.2, 8.192, 22.114], [7.634, 4.51, 19.391], [0.134, 9.644, 17.766], [2.464, 8.322, 19.62], [1.071, 1.194, 23.588], [8.757, 1.188, 23.63], [10.453, 1.23, 19.971], [9.085, 6.442, 21.819], [3.514, 4.694, 23.626], [4.792, 8.685, 16.228], [1.883, 6.552, 16.105], [0.715, 0.311, 15.49], [8.859, 0.357, 13.984], [2.87, 7.695, 13.499], [10.282, 3.662, 16.346], [4.858, 3.01, 18.341], [5.124, 2.593, 15.3], [6.662, 9.275, 14.755], [4.785, 5.403, 14.879], [10.11, 1.88, 14.394], [7.244, 1.106, 13.606], [6.174, 0.229, 12.582], [3.151, 4.05, 12.659], [2.776, 6.763, 17.749], [4.066, 2.057, 14.0], [1.564, 8.375, 15.827], [2.17, 4.84, 16.668], [6.656, 1.569, 15.205], [1.633, 10.47, 12.081], [10.125, 8.354, 14.149], [1.735, 3.058, 14.816]]}, "structure_after_r2SCAN": {"cell_angstrom": [10.5, 10.5, 29.0], "elements": "Si Si Si O O Si O Si O O O O O Si O Si O Si O O O Si O O Si O O O O O Si Si Si O Si Si O Si O O O O Si O Si O O O O O Si Si O O O Si Si O O O Si O O Si O O O O O O O O Hf O O O Hf O O O O O O O O O O O Hf Hf O O O O Hf O Hf Hf Hf Hf Hf O O O O Hf O Hf O Hf Hf O O O O Hf O O Hf O Hf Hf Hf O O Hf Hf O Hf Hf O O O O Hf O O O O O O O O O Al O O Al O O Al O Al Ce Al O O O O O O O Al Ce O", "tags": "100000100111101010100010000011111100110000011010001111111110111101101000122212212212222111111221112121211212122211211122211221112212212111221221111111111111111111111", "positions_angstrom": [[5.397, 8.465, 14.695], [4.351, 6.326, 8.952], [2.448, 8.462, 8.103], [2.838, 4.144, 6.263], [7.627, 9.33, 5.405], [5.653, 1.527, 7.852], [4.945, 0.97, 9.173], [7.677, 0.293, 6.099], [6.146, 0.677, 6.533], [2.292, 6.718, 12.23], [6.62, 8.039, 12.04], [4.006, 6.004, 10.52], [3.181, 6.701, 14.78], [7.079, 5.138, 6.205], [7.704, 9.924, 10.747], [1.261, 4.443, 6.513], [1.92, 4.502, 10.554], [0.442, 7.311, 6.454], [5.02, 9.375, 10.587], [1.574, 8.473, 6.719], [0.241, 3.421, 5.711], [9.214, 2.897, 6.028], [9.153, 7.542, 12.39], [8.537, 1.519, 5.369], [8.112, 7.9, 6.035], [5.745, 7.101, 8.793], [7.882, 7.853, 7.656], [10.353, 6.924, 7.904], [10.358, 10.385, 11.671], [4.511, 4.438, 16.08], [0.018, 7.661, 9.357], [9.254, 10.227, 10.524], [7.792, 6.952, 11.756], [0.021, 6.212, 10.19], [7.291, 6.694, 8.645], [4.309, 4.074, 6.941], [1.67, 9.198, 13.122], [6.318, 9.58, 11.554], [3.362, 9.729, 8.451], [4.557, 2.524, 7.254], [8.149, 4.062, 5.644], [8.451, 0.153, 7.517], [8.473, 1.536, 8.386], [9.635, 8.93, 9.596], [3.979, 10.362, 9.846], [7.405, 5.312, 7.797], [1.532, 8.201, 9.42], [3.285, 7.091, 8.017], [7.002, 2.208, 8.455], [9.685, 7.836, 5.601], [2.653, 2.838, 13.47], [1.338, 3.75, 16.317], [7.96, 6.703, 10.101], [5.9, 6.942, 14.792], [2.462, 10.415, 17.55], [1.212, 10.063, 16.55], [7.319, 4.464, 13.579], [9.255, 1.166, 9.735], [5.745, 4.319, 14.006], [4.376, 4.826, 8.376], [2.896, 5.416, 11.584], [7.425, 5.473, 12.302], [7.918, 2.958, 13.183], [0.894, 5.07, 9.55], [0.984, 4.418, 8.132], [2.773, 0.288, 10.794], [8.213, 5.029, 14.8], [9.368, 2.627, 7.626], [1.55, 1.814, 12.784], [7.318, 6.586, 5.471], [1.026, 5.926, 5.875], [5.529, 4.662, 6.016], [1.132, 10.313, 19.494], [3.729, 6.77, 21.747], [6.216, 1.523, 23.506], [3.729, 10.269, 21.748], [6.4, 3.264, 19.528], [6.258, 6.77, 21.549], [1.011, 6.766, 21.57], [5.048, 5.187, 19.904], [6.215, 5.021, 23.503], [3.417, 1.516, 23.566], [5.054, 1.457, 19.982], [8.656, 8.518, 23.569], [0.971, 5.016, 23.526], [6.216, 8.526, 23.499], [8.986, 3.263, 21.754], [5.172, 6.786, 17.924], [6.606, 10.35, 19.49], [3.997, 8.524, 18.218], [5.044, 10.371, 18.155], [-0.048, 4.977, 19.9], [2.354, 4.951, 19.304], [6.258, 10.277, 21.545], [2.268, 6.767, 23.149], [4.394, 8.707, 13.45], [1.181, 6.735, 19.36], [9.257, 6.022, 16.194], [10.103, 1.514, 22.049], [6.061, 10.625, 16.306], [7.509, 10.268, 23.134], [5.115, 8.501, 19.886], [1.013, 10.268, 21.568], [4.551, 1.59, 16.41], [0.082, 6.867, 17.653], [2.268, 3.265, 23.149], [9.012, 8.113, 15.784], [10.1, 5.014, 22.052], [7.655, 8.505, 19.601], [7.509, 6.767, 23.136], [2.268, 10.267, 23.15], [8.985, 10.266, 21.752], [7.451, 1.626, 19.173], [2.339, 1.512, 19.699], [6.26, 3.266, 21.546], [0.987, 3.237, 19.528], [1.793, 2.772, 17.529], [7.548, 9.982, 17.523], [7.508, 3.264, 23.135], [3.416, 8.517, 23.566], [4.847, 5.019, 22.03], [3.911, 5.173, 18.033], [6.619, 6.622, 19.39], [1.013, 3.261, 21.567], [3.731, 3.268, 21.75], [8.967, 8.502, 18.06], [3.792, 1.553, 18.309], [7.988, 6.756, 17.668], [4.846, 8.521, 22.028], [4.848, 1.519, 22.029], [10.306, 8.495, 19.828], [0.972, 8.518, 23.526], [8.655, 5.014, 23.567], [0.326, 6.552, 14.943], [10.102, 8.517, 22.051], [7.524, 4.838, 19.346], [0.035, 9.94, 17.692], [2.368, 8.648, 19.539], [0.972, 1.519, 23.526], [8.658, 1.514, 23.568], [10.358, 1.548, 19.891], [8.986, 6.766, 21.757], [3.415, 5.018, 23.564], [4.719, 8.97, 16.142], [1.798, 6.844, 16.06], [0.635, 0.609, 15.434], [8.83, 0.604, 13.901], [2.875, 7.894, 13.411], [10.211, 3.87, 16.216], [4.747, 3.322, 18.312], [5.057, 2.861, 15.229], [6.598, 9.578, 14.68], [4.735, 5.678, 14.858], [10.017, 2.145, 14.4], [7.177, 1.275, 13.552], [6.187, 0.414, 12.437], [3.086, 4.226, 12.67], [2.683, 7.053, 17.688], [4.0, 2.218, 13.957], [1.466, 8.661, 15.793], [2.052, 5.125, 16.573], [6.587, 1.812, 15.121], [1.586, 10.631, 12.056], [10.103, 8.56, 14.079], [1.667, 3.26, 14.758]]}, "run_times": ["melt and quench of 2 cells with the learned potential PET-MAD, 64 runs (165 atoms): 2,062 to 5,563 s each on 4 vCPUs (AMD EPYC, Intel Xeon).", "r²SCAN relaxation, 128 runs (165 atoms): 349 to 7,947 s each on 16 vCPUs (AMD EPYC, Intel Xeon).", "HSE06 single point, 4 runs (165 atoms): 695 to 924 s each on 16 vCPUs (AMD EPYC)."]}